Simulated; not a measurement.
{"formula": "KMnF3", "space_group": "I4/mcm", "property": "phonon spectrum", "method": {"name": "harmonic phonons by finite displacements in r²SCAN+U", "program": "The DFT code for the forces and phonopy 4.13 for the interpolation, with our own scripts for the force constants and sums", "known_error": "In our tests of r²SCAN on magnetic insulators, mostly with a U, the highest optical frequency at Γ, without any longitudinal shift, was typically 1% from the measured one and at worst 35% (17 crystals), and the entropy, which lacks the spins' part, up to 22% too low (4)."}, "notes": ["The force constants are from frozen waves at 4 distinct wavevectors, on a superlattice that is at least 11 Å across.", "The LO–TO splitting is from Born charges and ε∞ found by perturbation theory with PBEsol+U, on the crystal as relaxed in PBEsol+U, with a U of 3.9 eV on Mn, so the longitudinal modes and the highest frequency are less sure than the rest.", "The sums over the modes are given whether or not the crystal survives to each temperature, and leave out anharmonicity, thermal expansion and the spins' part.", "An instability between the calculated wavevectors could be missed, as could a weak one to a uniform strain.", "The Debye temperature is that of a Debye spectrum with the same mean frequency, and can lie far from the usual one, which rests on the sound waves.", "The dispersion's lines are in the reciprocal axes of the conventional cell, and run from Γ up to the wave that doubles the primitive cell. A point with * is interpolated, which is least sure for the lowest branches, and can make a real mode imaginary. At ζ = 0 the longitudinal modes have their shift for that direction.", "Wavevectors q are in the reciprocal axes of the conventional cell.", "The remaining notes are on the crystal's structure and ground state.", "In our tests on five chlorides and bromides, the gap in r²SCAN with a U was up to 1.5 eV too narrow. We have tested no fluoride, whose gap may be several eV too narrow.", "r²SCAN+U can choose the wrong magnetic order, or give one to a crystal that really has none."], "caution": "Some of these results are doubtful; see the notes after them.", "structure": {"cell": {"a": 5.883, "c": 8.43}, "sites": [["K", "4b", 0, 0.5, 0.25], ["Mn", "4c", 0, 0, 0], ["F", "4a", 0, 0, 0.25], ["F", "8h", 0.2143, 0.7143, 0]], "relaxed_in": "r²SCAN+U (U = 1.7 eV on Mn)", "starting_structure": "a calculated one from the Materials Project"}, "values": {"has_imaginary_modes": null, "highest_frequency_cm-1": 507, "optical_frequencies_at_gamma_cm-1": [30, 30, 94, 108, 108, 116, 116, 129, 132, 132, 133, 142, 182, 182, 186, 217, 217, 225, 254, 261, 261, 318, 319, 406, 410, 410, 507], "frequencies_at_zone_boundary_cm-1": {"q = (1/2, 1/2, 0)": [14, 68, 77, 95, 103, 106, 106, 113, 123, 126, 137, 144, 156, 157, 160, 164, 167, 171, 174, 182, 238, 276, 284, 316, 319, 403, 405, 407, 440, 478], "q = (1/2, 0, 1/2)": [59, 59, 83, 83, 94, 94, 104, 104, 120, 120, 133, 133, 170, 170, 174, 174, 182, 182, 218, 218, 220, 220, 266, 266, 369, 369, 372, 372, 499, 499], "q = (0, 0, 1)": [65, 65, 69, 84, 86, 86, 107, 107, 126, 137, 137, 140, 140, 163, 163, 165, 165, 180, 186, 186, 242, 278, 278, 311, 319, 401, 408, 408, 440, 477]}, "dispersion_cm-1": {"(ζ, 0, 0)": {"ζ = 0": [0, 0, 0, 30, 30, 94, 108, 116, 116, 128, 129, 132, 133, 139, 142, 182, 187, 217, 217, 225, 237, 254, 261, 270, 318, 319, 406, 410, 492, 507], "ζ = 1/2*": [59, 65, 77, 85, 89, 94, 96, 109, 114, 121, 127, 146, 153, 155, 174, 175, 180, 199, 205, 207, 224, 233, 270, 285, 342, 372, 372, 404, 486, 498], "ζ = 1": [65, 65, 69, 84, 86, 86, 107, 107, 126, 137, 137, 140, 140, 163, 163, 165, 165, 180, 186, 186, 242, 278, 278, 311, 319, 401, 408, 408, 440, 477]}, "(ζ, ζ, 0)": {"ζ = 0": [0, 0, 0, 30, 30, 94, 108, 116, 116, 128, 129, 132, 133, 139, 142, 182, 187, 217, 217, 225, 237, 254, 261, 270, 318, 319, 406, 410, 492, 507], "ζ = 1/4*": [16, 52, 56, 85, 96, 100, 103, 103, 112, 118, 127, 139, 146, 150, 171, 174, 183, 196, 199, 203, 228, 262, 268, 282, 319, 359, 405, 409, 473, 501], "ζ = 1/2": [14, 68, 77, 95, 103, 106, 106, 113, 123, 126, 137, 144, 156, 157, 160, 164, 167, 171, 174, 182, 238, 276, 284, 316, 319, 403, 405, 407, 440, 478]}, "(0, 0, ζ)": {"ζ = 0": [0, 0, 0, 30, 30, 94, 108, 108, 116, 116, 129, 132, 132, 142, 149, 182, 182, 217, 217, 225, 254, 256, 261, 261, 318, 319, 410, 410, 490, 507], "ζ = 1/2*": [48, 48, 74, 74, 76, 104, 104, 104, 109, 109, 112, 142, 142, 156, 177, 177, 178, 191, 203, 203, 234, 270, 270, 271, 319, 358, 409, 409, 471, 499], "ζ = 1": [65, 65, 69, 84, 86, 86, 107, 107, 126, 137, 137, 140, 140, 163, 163, 165, 165, 180, 186, 186, 242, 278, 278, 311, 319, 401, 408, 408, 440, 477]}}, "density_of_states": {"bin_width_cm-1": 40, "percent_of_modes": [1, 9, 21, 16, 15, 9, 6, 3, 4, 6, 3, 2, 5]}, "mean_frequency_cm-1": 203, "mean_frequency_by_element_cm-1": {"K": 114, "Mn": 218, "F": 228}, "debye_temperature_of_the_mean_frequency_K": 390, "widest_gap_cm-1": 30, "branch_groups": [{"branches": 28, "range_cm-1": [0, 410], "kinetic_energy_percent": {"F": 58, "K": 21, "Mn": 21}}, {"branches": 2, "range_cm-1": [440, 507], "kinetic_energy_percent": {"F": 91}}], "zero_point_energy_meV_per_atom": 37.8, "vibrational_free_energy_meV_per_atom": {"50 K": 37, "100 K": 34, "200 K": 16, "298 K": -11, "600 K": -137, "1000 K": -362}, "vibrational_entropy_J_per_K_mol_atoms": {"50 K": 3.2, "100 K": 10.4, "200 K": 22.5, "298 K": 31.1, "600 K": 47.6, "1000 K": 60.1}, "isochoric_heat_capacity_J_per_K_mol_atoms": {"50 K": 6.6, "100 K": 14.1, "200 K": 20.4, "298 K": 22.6, "600 K": 24.3, "1000 K": 24.7}, "isochoric_specific_heat_at_298_K_J_per_g_K": 0.748, "mean_on_site_force_constant_N_per_m": {"K": 34, "Mn": 184, "F": 78}, "rms_displacement_along_one_axis_at_298_K_Å": null, "rms_displacement_along_one_axis_at_0_K_Å": null, "rms_displacement_by_axis_at_298_K_Å": null}, "measured": ["Measured on KMnF3 (Pm-3m): Debye temperature 418 K (295 K, from elastic constants).", "Measured on KMnF3 (perovskite, Pm-3m): Debye temperature 408.7 K (single crystal, 298 K, from elastic constants, from Hill average velocities, ultrasonic pulse).", "Measured on KMnF3 (cubic perovskite, Pm-3m): heat capacity 115.1 J/(mol K), or 23.02 J/(K·mol of atoms) (298 K).", "Measured on KMnF3 (cubic perovskite, Pm-3m): heat capacity 115.1 J/(mol K) (298 K).", "Measured on KMnF3 (cubic, Pm-3m): standard entropy 38.02 cal/(mol K) (298.15 K, S-S0, from heat capacity measured at 80-300 K).", "Measured on KMnF3 (cubic, Pm-3m): standard entropy 38.02 cal/(mol K), or 31.82 J/(K·mol of atoms) (298.15 K, S-S0, from heat capacity measured at 80-300 K)."], "ground_state": {"method": "r²SCAN+U", "program": "dft", "energy_above_hull_meV_per_atom": 0, "magnetic_order": "antiferromagnetic"}, "notes_on_the_results": {"notes": ["The mode of 14 cm⁻¹ at q = (1/2, 1/2, 0) is within the calculation's noise of zero, and so might be imaginary.", "The optical frequencies at Γ are without the shift of the longitudinal modes, which takes none above the highest.", "The zone's boundary is listed only where a wave doubles the cell. The softest mode there has 90% of its kinetic energy on F. F moves furthest.", "A mode at Γ or on the zone's boundary is too soft, beside the calculation's noise, to be sure of its frequency or that it's real, so the displacements are unsettled and may be far off, and the sums at 50 to 200 K are less sure than the rest.", "The forces are those of its calculated antiferromagnetic order at 0 K.", "The remaining notes are on the crystal's structure and ground state.", "The crystal's relaxation began in space group P4/mbm with 20 atoms in the primitive cell, and ended within 0.03 Å of the higher symmetry of space group I4/mcm."]}, "run_times": {"this_property": ["r²SCAN+U single point, 9 runs (10 atoms, 4×4×4 k-mesh, spin-polarised): 14 to 29 s each on 4 vCPUs (Intel Xeon), summing to 3.7 min.", "r²SCAN+U single point, 17 runs (20 atoms, 32 k-points, spin-polarised): 10 to 18 s each on 16 vCPUs (Intel Xeon), summing to 3.9 min.", "PBEsol+U single point, 2 runs (spin-polarised): 12 s (10 atoms, 7×7×7 k-mesh) and 14 s (20 atoms, 36 k-points) on 4 vCPUs (Intel Xeon).", "PBEsol+U single point (20 atoms, 150 k-points, spin-polarised): 13 s on 16 vCPUs (Intel Xeon).", "PBEsol+U relaxation (20 atoms, 36 k-points, spin-polarised, 5 steps): 10 s on 16 vCPUs (Intel Xeon).", "PBEsol+U single point with band energies (10 atoms, 7×7×7 k-mesh, bands at 76 k-points, spin-polarised): 13 s on 16 vCPUs (Intel Xeon).", "PBEsol+U single point with band energies (10 atoms, 7×7×7 k-mesh, bands at 25 k-points, spin-polarised): 14 s on 4 vCPUs (Intel Xeon).", "PBEsol+U DFPT permittivity and Born charges with their ground state (10 atoms, 75 k-points, further k-points of its own for the field's response, spin-polarised): 13 s on 16 vCPUs (Intel Xeon).", "phonopy, phonon spectrum and thermal properties from given force constants (10 atoms): 3 s on 4 vCPUs (AMD EPYC).", "phonopy, phonon density of states from given force constants (10 atoms): 3 s on 4 vCPUs (AMD EPYC).", "phonopy, phonon dispersion from given force constants (10 atoms): 1 s on 4 vCPUs (AMD EPYC).", "Together these used 93 vCPU-minutes."]}}